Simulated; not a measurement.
{"formula": "Mg2Ir5AlB2", "space_group": "P4/mbm", "property": "Seebeck coefficient against doping and temperature", "of": {"carriers": "holes"}, "method": {"name": "Boltzmann equation at a constant relaxation time, on HSE06's bands with spin–orbit coupling, as our own script fitted them to its levels and r²SCAN's", "program": "The DFT code and BoltzTraP2 26.3.1", "known_error": "In our tests on five undoped semimetals at 300 K, it had the wrong sign in two, and missed the measured coefficients by 8 to 79 μV/K, while it gave another, Fe₂VAl, a false gap of about 1 eV. In later tests with the DFT code on ScAs and WSi₂, whose bands overlap by over 1 eV, it had the right signs, and missed their small coefficients by up to 7 μV/K. Our only test on a doped crystal whose bands overlap by over 0.1 eV in r²SCAN was Cu₃SbSe₄, which is really a semiconductor, and there it missed measured coefficients by up to 370 μV/K."}, "notes": ["Each mass is that of one parabolic band with as many holes and the same conductivity or Seebeck coefficient. Those are of the holes alone, and count the undoped crystal's own among them. The Seebeck mass is null where no such band was found.", "The values without an axis are for grains of all orientations side by side.", "While one sign of carrier conducts, the coefficient depends on how the relaxation time changes with energy, and not on its length. The second set of values has scattering in proportion to the density of states, which in doped crystals missed measurements by more, nearly always falling short, and sometimes had the wrong sign. Among undoped semimetals it had the measured sign in CoSi, NbP, NbAs, TaAs and ScAs, but on r²SCAN's bands not in Fe₂VAl.", "Doping only moves the Fermi level in the static crystal's bands, which is crude at 10²¹ per cm³. Phonon drag and polarons are left out, and whether the crystal can be so doped or so heated isn't calculated."], "caution": "Some of these results are doubtful; see the notes after them.", "values": {"seebeck_coefficient_microvolt_per_K": null}, "structure": {"cell": {"a": 9.387, "c": 2.919}, "sites": [["Mg", "4g", 0.1766, 0.6766, 0], ["Ir", "2c", 0, 0.5, 0.5], ["Ir", "8j", 0.0712, 0.2141, 0.5], ["Al", "2a", 0, 0, 0], ["B", "4g", 0.3741, 0.8741, 0]], "relaxed_in": "r²SCAN", "starting_structure": "a calculated one from the Materials Project"}, "ground_state": {"method": "r²SCAN", "program": "dft", "energy_above_hull_meV_per_atom": 0, "magnetic_order": "none"}, "notes_on_the_results": {"notes": ["The fit to HSE06's levels misses by more than our check allows. So the figures are only a guide, and aren't counted as this crystal's values.", "The bands are r²SCAN's, corrected by a fit to HSE06's own levels at 63 k-points. Near the edges the fit misses a point that is left out of it by about 52 meV, on average.", "The bands have an overlap of 2.32 eV, against an overlap of 1.76 eV in r²SCAN with spin–orbit coupling. A narrow gap or an overlap can change much with the method, and these results with it.", "Within 0.3 eV of their top, the valence bands have maxima at a point near k = (0.33, 0.33, 0.5) (4 valleys) and at Z (one valley, 0.04 eV lower). Here k is in the reciprocal axes of the conventional cell. Near the conduction band's bottom the fit misses one of HSE06's own levels by 100 meV. Valleys with a barrier of under 15 meV between them count as one.", "BoltzTraP2 interpolated the bands from 653 k-points that symmetry leaves distinct, and misses further points in and around the overlap by about 9 meV.", "If the real crystal has a gap, even HSE06 may leave it too narrow or closed, since the structure was relaxed without one, which can move the bonds that set it.", "The undoped crystal's own electrons and holes change the coefficient by 10 μV/K or more up to 10²¹ per cm³ at 300 K, up to 10²¹ at 600 K and up to 10²¹ at 900 K, and the second set's often at heavier doping and lower temperature too. Those values, of which some even have their sign reversed, hang on the overlap, and on giving electrons and holes the same relaxation time.", "The undoped values hang on the overlap, and the coefficient above all on the assumption that electrons and holes have the same relaxation time.", "The highest power factor is sought among the dopings of 10¹⁷ to 10²¹ per cm³ that give the coefficient the carriers' own sign, and leave the Fermi level within 0.5 eV of the overlap. At 300 K it is still rising at one of those limits. At 600 and 900 K there is no such doping. At 300 K its coefficient is under 100 μV/K in size, so the carriers' own conduction of heat would leave a poor thermoelectric."]}, "run_times": {"this_property": ["r²SCAN+SOC single point with band energies, 15 runs (20 atoms, 224 k-points): from 33 s (bands at 25 k-points) to 81 s (bands at 62 k-points) on 16 vCPUs (AMD EPYC), summing to 14 min.", "Gaussian-process model of a hybrid's correction to the bands, 5 runs: 1 to 2 s each on 4 vCPUs (AMD EPYC), summing to 9 s.", "HSE06+SOC single point with band energies, 9 runs (20 atoms, 20 k-points, bands at 6 k-points, light settings): 69 s to 1.7 min each on 32 vCPUs (AMD EPYC), summing to 12 min.", "BoltzTraP2, band interpolation and Boltzmann transport (20 atoms, 31 bands, 653 irreducible k-points): 18 s on 4 vCPUs (AMD EPYC).", "BoltzTraP2, band interpolation and search for valleys (20 atoms, 31 bands, 653 irreducible k-points): 9 s on 4 vCPUs (AMD EPYC).", "Together these used 10 vCPU-hours."]}}